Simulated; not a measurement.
{"material": "amorphous SiO₂/largely crystalline HfO₂ with an oxide layer of Po, at 3.6×10¹⁴ cations/cm²", "family": "thinner and thicker dipole layers between amorphous silica and largely crystalline hafnia", "design": {"dopant": "Po", "codopant": null, "share": 50, "cations": 4}, "added_cations_1e14_per_cm2": {"Po": 3.63}, "method": "Learned potentials made this structure. NEP89 quenched the two films, and PET-MAD relaxed them, and then, with every mass set to 25 u, melted the middle of the stack at 5000 K, held it at 3200 K for 4.5 ps, cooled it to 1400 K in 9 ps and then to 100 K, and relaxed it. r²SCAN at 500 eV (PAW, Γ point, dipole correction) then relaxed it for up to 12 steps, towards 0.12 eV/Å. Atoms tagged 0 stayed where the potentials put them, and those tagged 2 moved as one body. The undoped stacks' and crystalline oxides' values were calculated beforehand in the DFT code, with the same PAW files. A threshold shift is the vacuum step of a blank, which is the same stack with a layer of HfO₂, less this stack's. The blank's layer has as many cations as this one. What HSE06 adds to the blank is taken from a blank with eight. No cell was tested for whether bonds still join the silica to the hafnia.", "check_against_measurements": "At this dose the method failed its check. With La, Al and Y, mean shifts from the blank were 0.165 V off, where predicting no shift gives 0.166, though the three came out in the measured order. From the stack with no layer, which wasn't the check's zero, they were 0.05 V off. The measured values were interpolated or scaled from other doses, and the other elements and quantities are unchecked at this one. No measured shift was compared for Po.", "limits": "There is no silicon channel, gate metal or fixed charge, and the layer was put at the interface by hand. The potentials have no explicit long-range electrostatics. PET-MAD's energies favour large dipoles more than r²SCAN's do, so it probably exaggerates differences between layers. The slab's free faces can set its gap. The melt's height is fixed by an assumed volume for each oxide, which the added thickness mostly repeats.", "note": "This is one small glass. Its step scatters from glass to glass by 0.6 to 1.2 V, depending on the layer, so only the mean of many is a prediction. A state's shares are as the DFT code divides it among the atoms, and another division would give other shares.", "zero_of_the_shifts": "The blank only adds HfO₂ to HfO₂, which should shift nothing, yet its vacuum step lies 0.21 ± 0.05 V from that of the stack with no layer, for an unknown cause. So the zero of these shifts is unsure by about that much, and those from the blank were mostly more negative than the measured ones.", "threshold_shift_of_all_cells_V": {"mean": -0.795, "standard_error": 0.072, "cells": 125, "mean_from_the_stack_with_no_layer": -0.567}, "r2SCAN": {"vacuum_step_hafnia_less_silica_eV": 0.132, "slab_gap_eV": 2.797, "highest_filled_state_shares": {"Si": 0.0, "O": 0.96, "Hf": 0.04, "Po": 0.0}, "lowest_empty_state_shares": {"Si": 0.0, "O": 0.47, "Hf": 0.1, "Po": 0.43}, "threshold_shift_V": -1.663, "largest_force_left_eV_per_angstrom": 0.046, "dopants": {"Po": {"effective_coordination_number": 3.49, "oxygen_bond_angstrom": 2.087, "share_of_its_oxygens_on_Si": 0.47, "share_of_its_oxygens_on_Hf": 0.6}}, "Si_O_Si_bridges": 40, "oxygens_on_one_Si": 16, "O_O_bonds": 0}, "structure_from_the_learned_potentials": {"cell_angstrom": [10.5, 10.5, 28.0], "elements": "Si O O Si O O O O O O O O O O Si O O O O Si O Si O Si O O O Si O O Si O Si Si O O O O O Si O O Si Si Si Si Si O O O O O O Si Si O O O Si Si Si Si O O O O O O Si Si O O O O Hf O O Hf Hf O O Hf O O O O O Hf Hf O O Hf Hf O O Hf O O O O O Hf O O O Hf Hf Hf O O Hf O O O Hf O O O O O O O O Hf O Hf Hf Hf Hf O O O O O O O O Hf Hf Hf Hf O O O Po O O O O Po Po Po O O O O", "tags": "100111110011010010000000101011011001100100010100000110010011110011111001221221222221111112221121211121212221121212221122112211212111221212221111111111111111", "positions_angstrom": [[5.457, 5.338, 9.819], [6.033, 1.217, 6.238], [3.886, 8.082, 8.554], [3.038, 4.307, 13.442], [0.945, 1.816, 11.682], [8.99, 5.287, 12.449], [10.037, 0.636, 9.774], [6.451, 4.16, 10.346], [4.447, 2.524, 7.964], [1.002, 2.716, 5.201], [3.16, 3.261, 12.223], [9.238, 0.411, 12.432], [8.086, 0.843, 7.924], [1.502, 7.689, 9.673], [3.244, 1.565, 8.494], [6.092, 9.52, 7.77], [3.846, 5.231, 10.185], [9.304, 9.105, 7.972], [6.905, 5.936, 5.966], [1.547, 9.244, 5.805], [5.449, 5.414, 8.217], [9.769, 4.477, 8.433], [0.288, 3.91, 7.333], [2.596, 6.413, 5.928], [7.578, 1.367, 14.372], [10.462, 9.365, 5.526], [7.892, 9.781, 10.097], [6.982, 0.121, 6.94], [0.608, 1.297, 16.934], [1.489, 4.429, 13.904], [2.14, 1.703, 5.816], [9.721, 7.388, 10.868], [6.933, 6.158, 15.85], [4.805, 9.402, 8.741], [7.857, 9.764, 5.872], [8.79, 3.417, 9.311], [2.213, 1.489, 14.531], [8.753, 5.523, 7.743], [1.642, 5.239, 5.33], [2.58, 1.9, 11.586], [5.622, 3.816, 6.065], [9.032, 7.354, 5.909], [8.516, 5.862, 6.179], [0.022, 0.544, 11.345], [4.952, 2.414, 6.414], [7.861, 1.278, 12.805], [9.152, 8.893, 6.337], [4.192, 6.049, 5.908], [2.104, 0.169, 5.264], [2.278, 7.878, 5.223], [9.487, 4.816, 5.318], [2.904, 1.91, 10.006], [4.581, 0.173, 14.538], [5.515, 5.344, 6.581], [2.284, 7.912, 8.305], [5.291, 9.711, 10.253], [2.138, 6.531, 7.483], [2.01, 1.713, 7.452], [8.897, 10.342, 8.939], [3.097, 0.268, 13.922], [0.501, 6.563, 10.395], [7.551, 2.962, 10.303], [3.814, 0.082, 8.332], [1.738, 9.137, 7.408], [0.159, 5.295, 9.489], [2.368, 9.332, 14.095], [5.852, 6.628, 10.744], [6.683, 1.607, 9.928], [6.588, 0.112, 10.616], [0.465, 4.179, 5.743], [3.65, 2.209, 5.466], [8.03, 5.649, 14.755], [7.304, 10.085, 22.733], [2.056, 3.074, 22.75], [10.028, 9.92, 17.314], [2.057, 10.078, 22.738], [4.5, 6.571, 22.799], [1.248, 8.116, 15.185], [5.929, 3.074, 21.259], [9.744, 3.078, 22.796], [7.304, 3.081, 22.726], [0.684, 10.079, 21.266], [9.746, 6.581, 22.79], [3.753, 5.754, 13.036], [6.655, 0.348, 12.2], [10.157, 9.295, 15.413], [9.911, 3.471, 15.027], [10.095, 5.239, 14.183], [6.855, 4.847, 18.656], [2.056, 6.581, 22.749], [4.5, 3.068, 22.794], [0.686, 3.08, 21.275], [2.289, 4.54, 18.659], [3.413, 2.595, 18.551], [10.069, 4.828, 20.981], [7.12, 8.545, 18.437], [2.092, 8.326, 20.786], [0.542, 10.296, 19.13], [5.992, 10.124, 19.187], [0.225, 7.284, 13.554], [7.341, 8.328, 20.781], [9.852, 6.458, 17.733], [10.067, 8.33, 20.975], [7.98, 10.093, 17.216], [2.096, 4.831, 20.793], [8.599, 8.329, 22.363], [3.348, 1.321, 22.372], [5.061, 1.354, 18.528], [5.342, 8.689, 17.101], [7.342, 4.836, 20.777], [1.748, 1.326, 18.663], [4.499, 10.071, 22.797], [9.26, 8.259, 18.39], [9.745, 10.079, 22.789], [8.595, 1.329, 22.36], [7.339, 1.329, 20.775], [3.386, 0.035, 18.202], [1.95, 4.18, 16.713], [10.068, 1.332, 20.976], [4.813, 1.322, 20.975], [1.438, 8.83, 17.114], [6.193, 4.942, 16.696], [4.818, 4.825, 20.984], [3.348, 8.321, 22.372], [6.048, 3.064, 19.123], [4.16, 5.501, 16.075], [8.596, 4.828, 22.364], [1.124, 2.766, 15.588], [5.93, 10.074, 21.264], [8.719, 4.926, 18.165], [7.73, 7.924, 12.881], [0.94, 6.147, 18.894], [2.092, 1.333, 20.787], [4.816, 8.322, 20.981], [0.636, 9.61, 11.655], [7.306, 6.58, 22.743], [3.943, 5.495, 18.05], [0.687, 6.579, 21.272], [5.935, 6.575, 21.269], [3.351, 4.822, 22.377], [9.659, 8.494, 12.48], [0.081, 6.349, 15.89], [6.284, 6.703, 19.142], [3.892, 4.005, 14.773], [7.124, 6.02, 12.767], [5.782, 1.34, 16.712], [3.241, 0.619, 12.307], [5.641, 6.584, 14.972], [8.014, 2.622, 11.858], [3.439, 6.842, 11.381], [3.397, 8.42, 17.911], [6.4, 10.397, 15.501], [1.534, 6.042, 11.539], [0.89, 3.082, 19.175], [3.037, 7.193, 16.039], [7.675, 7.155, 16.851]]}, "structure_after_r2SCAN": {"cell_angstrom": [10.5, 10.5, 28.0], "elements": "Si O O Si O O O O O O O O O O Si O O O O Si O Si O Si O O O Si O O Si O Si Si O O O O O Si O O Si Si Si Si Si O O O O O O Si Si O O O Si Si Si Si O O O O O O Si Si O O O O Hf O O Hf Hf O O Hf O O O O O Hf Hf O O Hf Hf O O Hf O O O O O Hf O O O Hf Hf Hf O O Hf O O O Hf O O O O O O O O Hf O Hf Hf Hf Hf O O O O O O O O Hf Hf Hf Hf O O O Po O O O O Po Po Po O O O O", "tags": "100111110011010010000000101011011001100100010100000110010011110011111001221221222221111112221121211121212221121212221122112211212111221212221111111111111111", "positions_angstrom": [[5.477, 5.339, 9.828], [6.033, 1.217, 6.238], [3.886, 8.082, 8.554], [3.22, 4.338, 13.488], [1.003, 1.847, 11.683], [9.15, 5.322, 12.613], [10.065, 0.61, 9.784], [6.485, 4.164, 10.319], [4.447, 2.524, 7.964], [1.002, 2.716, 5.201], [3.226, 3.304, 12.246], [9.303, 0.43, 12.426], [8.086, 0.843, 7.924], [1.508, 7.687, 9.671], [3.244, 1.565, 8.494], [6.092, 9.52, 7.77], [3.859, 5.199, 10.166], [9.304, 9.105, 7.972], [6.905, 5.936, 5.966], [1.547, 9.244, 5.805], [5.449, 5.414, 8.217], [9.769, 4.477, 8.433], [0.288, 3.91, 7.333], [2.596, 6.413, 5.928], [7.676, 1.397, 14.369], [10.462, 9.365, 5.526], [7.892, 9.78, 10.082], [6.982, 0.121, 6.94], [0.887, 1.422, 17.025], [1.69, 4.508, 14.009], [2.14, 1.703, 5.816], [9.818, 7.415, 11.01], [7.063, 6.265, 15.961], [4.805, 9.402, 8.741], [7.857, 9.764, 5.872], [8.806, 3.397, 9.291], [2.364, 1.575, 14.564], [8.753, 5.523, 7.743], [1.642, 5.239, 5.33], [2.643, 1.942, 11.608], [5.622, 3.816, 6.065], [9.032, 7.354, 5.909], [8.516, 5.862, 6.179], [0.086, 0.567, 11.351], [4.952, 2.414, 6.414], [7.914, 1.283, 12.802], [9.152, 8.893, 6.337], [4.192, 6.049, 5.908], [2.104, 0.169, 5.264], [2.278, 7.878, 5.223], [9.487, 4.816, 5.318], [2.937, 1.915, 10.014], [4.755, 0.304, 14.572], [5.515, 5.344, 6.581], [2.284, 7.912, 8.305], [5.297, 9.712, 10.255], [2.138, 6.531, 7.483], [2.01, 1.713, 7.452], [8.905, 10.344, 8.944], [3.264, 0.358, 13.965], [0.54, 6.557, 10.437], [7.564, 2.957, 10.293], [3.814, 0.082, 8.332], [1.738, 9.137, 7.408], [0.119, 5.328, 9.502], [2.561, 9.413, 14.174], [5.815, 6.623, 10.772], [6.686, 1.604, 9.932], [6.601, 0.111, 10.624], [0.465, 4.179, 5.743], [3.65, 2.209, 5.466], [8.185, 5.711, 14.888], [7.541, 10.219, 22.844], [2.293, 3.208, 22.861], [10.241, 10.054, 17.388], [2.293, 10.212, 22.849], [4.737, 6.705, 22.91], [1.497, 8.191, 15.306], [6.166, 3.208, 21.37], [9.981, 3.212, 22.907], [7.541, 3.215, 22.837], [0.92, 10.213, 21.377], [9.982, 6.715, 22.901], [3.902, 5.774, 13.01], [6.713, 0.337, 12.206], [10.394, 9.378, 15.501], [10.162, 3.575, 15.224], [10.299, 5.311, 14.317], [7.068, 4.98, 18.786], [2.293, 6.715, 22.86], [4.737, 3.202, 22.905], [0.923, 3.214, 21.386], [2.516, 4.66, 18.805], [3.635, 2.722, 18.661], [10.306, 4.962, 21.092], [7.334, 8.673, 18.533], [2.329, 8.46, 20.898], [0.74, 10.423, 19.216], [6.228, 10.247, 19.28], [0.483, 7.333, 13.649], [7.578, 8.462, 20.892], [10.066, 6.584, 17.84], [10.304, 8.464, 21.086], [8.189, 10.213, 17.265], [2.332, 4.965, 20.904], [8.836, 8.463, 22.474], [3.585, 1.455, 22.483], [5.283, 1.489, 18.671], [5.511, 8.822, 17.208], [7.579, 4.97, 20.888], [1.967, 1.439, 18.792], [4.736, 10.205, 22.908], [9.476, 8.383, 18.458], [9.982, 10.213, 22.9], [8.832, 1.463, 22.471], [7.576, 1.463, 20.886], [3.608, 0.118, 18.388], [2.339, 4.335, 16.772], [10.305, 1.466, 21.087], [5.049, 1.456, 21.086], [1.692, 8.937, 17.226], [6.333, 5.075, 16.835], [5.055, 4.959, 21.095], [3.585, 8.455, 22.483], [6.271, 3.19, 19.225], [4.256, 5.516, 16.214], [8.833, 4.962, 22.475], [1.409, 2.89, 15.695], [6.167, 10.208, 21.375], [8.913, 5.074, 18.244], [7.941, 7.99, 13.076], [1.165, 6.264, 18.961], [2.329, 1.467, 20.898], [5.053, 8.456, 21.092], [0.758, 9.662, 11.689], [7.542, 6.714, 22.854], [4.132, 5.679, 18.205], [0.923, 6.713, 21.383], [6.172, 6.709, 21.38], [3.588, 4.956, 22.488], [9.87, 8.528, 12.62], [0.293, 6.435, 16.001], [6.509, 6.843, 19.242], [4.118, 4.047, 14.784], [7.316, 6.105, 12.967], [5.934, 1.471, 16.818], [3.341, 0.684, 12.338], [5.811, 6.62, 14.994], [8.042, 2.622, 11.84], [3.511, 6.792, 11.358], [3.608, 8.526, 18.065], [6.522, 10.522, 15.622], [1.609, 6.009, 11.525], [1.113, 3.213, 19.262], [3.248, 7.25, 16.123], [7.819, 7.306, 16.905]]}, "run_times": ["melt and quench of 2 cells with the learned potential PET-MAD, 64 runs (156 atoms): 1,996 to 5,693 s each on 4 vCPUs (AMD EPYC, Intel Xeon).", "r²SCAN relaxation, 128 runs (156 atoms): 351 to 2,498 s each on 16 vCPUs (AMD EPYC, Intel Xeon).", "HSE06 single point, 4 runs (156 atoms): 860 to 1,402 s each on 16 vCPUs (AMD EPYC, Intel Xeon)."]}